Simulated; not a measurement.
{"property": "how strain changes a hop's barrier", "host": "zinc-blende GaSb", "formula": "GaSb", "defect": "an interstitial Hf", "symbol": "Hf_i", "method": "Plane-wave PAW DFT, in a supercell of 256 sites with one k-point away from Γ, Gaussian smearing of 0.01 eV and no symmetry, at 0 K and without vibrations, dispersion or spin–orbit coupling. The starts are the lowest form and the highest saddle of the lowest path for long-range travel that a search with elastic bands had found in r²SCAN, without strain and with an older build. r²SCAN relaxed the atoms to 0.005 eV/Å without strain, and to 0.01 at each strain of the series. The saddle, to twice those forces, came from a minimum-mode search that tested its curvature and order once but not its ends, and was mostly followed by relaxations across that mode and our own Newton steps along it. HSE06 and PBEsol each moved the atoms again, without strain. Each method has its own lattice and elastic constants, and its cutoff's middle is 450 eV in r²SCAN, 390 eV in HSE06 and 390 eV in PBEsol. Each relaxed cell was searched for lower electronic states, with an open shell's net spin held. A strained one starts from the unstrained structure and magnetic order, so another form may come lower under strain. Dipoles come from the stress less the perfect supercell's, averaged over the defect's own symmetry. Charged formation energies have Kumagai and Oba's correction, with r²SCAN's static permittivity and its slope in the strain. Their dipoles take the band edge's own slope, in place of the program's estimated offset. A barrier is a plain difference of energies.", "known_error": "This kind missed its check against measurements. The main methods missed five measured migration volumes, all small, by 93% of their mean size on average. Only one was in a host with a gap, germanium, where r²SCAN has the right sign but over twice the size. No saddle's anisotropy was checked. A migration volume can depend on the supercell's size, mostly in oxides and Ge. In r²SCAN a larger supercell changed 13 of 77 migration volumes by over 10% and 0.5 Å³, with a median of 19% among those. Ten of them were among the 32 in oxides, and two among the five in Ge.", "definitions": "Strain and stress are positive in tension. The conventional cell's a lies along x and its b in the plane of x and y, and tensors are listed as xx, yy, zz, yz, xz and xy. The elastic dipole is minus the formation energy's slope in the strain, with the atoms' chemical potentials fixed. The relaxation volume is that energy's slope in the pressure, where 1 Å³ is 6.24 meV/GPa. It's the crystal's change of volume at a fixed number of sites. An atom's listed neighbours are only its nearest, and may leave out bonds that are over about a tenth longer. A charged defect's values depend on where its electrons go, and have the Fermi level tied to the valence band's top unless they name the conduction band. Where a strain splits either edge, dipoles and slopes take its mean. The barrier is the saddle's energy over the lowest form's, which needn't lie beside it, and leaves out the defect's formation. The migration dipole is the saddle's less the mean over the lowest form's orientations, and a positive migration volume means that pressure raises the barrier. Under biaxial strain the crystal is a film on the named plane with a free face, and under uniaxial stress a bar along the named direction with free sides, both by linear elasticity. Slopes are for the printed orientation under each equivalent plane or direction. The series takes at each sign the one that lowers the energy most, as if the defect could turn, and does so for the form and the saddle separately, so it gives the easiest copy of this hop, which needn't be enough for long-range travel. The barrier's slopes hold only while a strain splits the lowest form's orientations by less than kT.", "notes": ["By the search, a change of spin on the way could lower the barrier.", "This charge needn't be the stable one at a given Fermi level."], "host_crystal": {"space_group": "F-43m", "a_b_c_Å": {"r²SCAN": [6.132, 6.132, 6.132], "HSE06": [6.141, 6.141, 6.141], "PBEsol": [6.111, 6.111, 6.111]}, "volume_per_atom_Å3": {"r²SCAN": 28.82, "HSE06": 28.94, "PBEsol": 28.53}, "bulk_modulus_GPa": {"r²SCAN": 54, "HSE06": 54, "PBEsol": 48}, "elastic_constants_in_r²SCAN_GPa": {"C11": 87, "C12": 37, "C44": 44}, "band_gap_eV": {"r²SCAN": 0.42, "HSE06": 0.73}, "gap_under_pressure_meV_per_GPa": {"r²SCAN": 141.1, "HSE06": 153.1}}, "lowest_form": {"charge": 1, "net_spin_μB": 3, "structure_in_r²SCAN": {"point_group_within_0.04_Å": "-43m", "in_words": "One Hf lies between the sites, with 4 Ga at 2.76 Å and 6 Sb at 3.13 to 3.14 Å. The largest moments, in μB, are 1.14 on Hf, 0.15 on Sb, 0.15 on Sb and 0.15 on Sb.", "nearest_atoms_Å": ["Hf 0.00 0.00 0.00", "Ga -1.59 -1.59 -1.59", "Ga 1.59 1.59 -1.59", "Ga 1.59 -1.59 1.59", "Ga -1.59 1.59 1.59", "Sb 0.00 0.00 3.14", "Sb 0.00 0.00 -3.13", "Sb 0.00 -3.13 0.00", "Sb 3.14 0.00 0.00", "Sb -3.13 0.00 0.00", "Sb 0.00 3.14 0.00"]}, "Bader_charges_and_volumes_in_r²SCAN": "Hf +1.23 e and 18.1 Å³; the perfect host's Ga +0.38 e and 20.9 Å³; the perfect host's Sb -0.38 e and 36.8 Å³", "elastic_dipole_eV": {"r²SCAN": [5.7, 5.7, 5.7, 0.0, 0.0, 0.0], "HSE06": [5.2, 5.2, 5.2, 0.0, 0.0, 0.0]}, "relaxation_volume_Å3": {"r²SCAN": 17.1, "HSE06": 15.4}, "relaxation_volume_with_the_Fermi_level_at_the_conduction_band_Å3": {"r²SCAN": 39.7, "HSE06": 40.0}}, "saddle": {"charge": 1, "net_spin_μB": 3, "structure_in_r²SCAN": {"point_group_within_0.04_Å": "3m", "in_words": "One Hf lies between the sites, with 3 Ga at 2.74 Å and 3 Sb at 2.81 Å. The largest moments, in μB, are 1.08 on Hf, 0.16 on Sb, 0.16 on Sb and 0.16 on Sb.", "nearest_atoms_Å": ["Hf 0.00 0.00 0.00", "Ga -0.81 0.81 2.48", "Ga -0.81 -2.48 -0.81", "Ga 2.48 0.81 -0.81", "Sb -2.56 -0.81 0.81", "Sb 0.81 2.56 0.81", "Sb 0.81 -0.81 -2.56"]}, "Bader_charges_and_volumes_in_r²SCAN": "Hf +1.14 e and 20.4 Å³", "elastic_dipole_eV": {"r²SCAN": [12.2, 12.2, 12.2, -0.2, 0.2, -0.2], "HSE06": [11.9, 11.9, 11.9, -0.2, 0.2, -0.2]}, "relaxation_volume_Å3": {"r²SCAN": 36.6, "HSE06": 35.7}, "relaxation_volume_with_the_Fermi_level_at_the_conduction_band_Å3": {"r²SCAN": 59.2, "HSE06": 60.2}}, "hop": {"largest_moves_between_its_ends": "Hf by (-1.3, 1.3, -1.3) Å", "barrier_eV": {"r²SCAN": 1.51, "HSE06": 1.6, "PBEsol": 1.45}, "migration_dipole_eV": {"r²SCAN": [6.5, 6.5, 6.5, -0.2, 0.2, -0.2], "HSE06": [6.8, 6.8, 6.8, -0.2, 0.2, -0.2], "PBEsol": [6.7, 6.7, 6.7, -0.5, 0.5, -0.5]}, "migration_volume_Å3": {"r²SCAN": 19.5, "HSE06": 20.3, "PBEsol": 22.3}, "slopes_of_the_barrier": {"meV_per_%_of_biaxial_strain": {"(0 0 1), (0 1 0), (1 0 0)": {"r²SCAN": -75, "HSE06": -78, "PBEsol": -71}}, "meV_per_%_of_strain_under_uniaxial_stress": {"[1 1 0], [1 0 -1], [0 1 1]": {"r²SCAN": -34, "HSE06": -36, "PBEsol": -28}, "[1 -1 0], [0 1 -1], [1 0 1]": {"r²SCAN": -39, "HSE06": -40, "PBEsol": -40}}}, "classical_rates_with_an_assumed_prefactor_of_1e13_per_s": {"at_400_°C": {"log10_of_hops_per_s": {"r²SCAN": 1.7, "HSE06": 1.0, "PBEsol": 2.1}, "factor_at_1_GPa_of_pressure": {"r²SCAN": 0.12, "HSE06": 0.11, "PBEsol": 0.091}, "range_of_the_methods_in_decades": 1.1}}}, "agreement_of_the_methods": "Each of the defect's volumes and slopes has 2 to 3 methods. Of the 8 that aren't close to zero, they agree on every sign, and their range is a median 6% of the largest size.", "series_in_r²SCAN": {"hydrostatic_pressure": {"volume_change_%": [-1.5, 0.0, 1.5], "pressure_GPa": [0.83, 0.0, -0.77], "lowest_form": {"mean_distance_from_Hf_to_its_4_nearest_Ga_Å": [2.751, 2.76, 2.769]}, "saddle": {"mean_distance_from_Hf_to_its_3_nearest_Ga_Å": [2.725, 2.737, 2.748]}, "barrier_eV": [1.604, 1.505, 1.408]}, "biaxial_strain_on_(0 0 1)_unless_another_is_named": {"strain_%": [-2.0, -1.0, 0.0, 1.0, 2.0], "stress_GPa": [-1.99, -0.96, 0.0, 0.89, 1.71], "volume_change_per_unit_strain": 1.15, "lowest_form": {"mean_distance_from_Hf_to_its_4_nearest_Ga_Å": [2.746, 2.753, 2.76, 2.767, 2.774]}, "saddle": {"mean_distance_from_Hf_to_its_3_nearest_Ga_Å": [2.72, 2.728, 2.737, 2.745, 2.756]}, "barrier_eV": [1.621, 1.572, 1.505, 1.423, 1.325]}, "uniaxial_stress_along_[1 1 0]_unless_another_is_named": {"strain_%": [-1.0, 0.0, 1.0], "stress_GPa": [-0.92, 0.0, 0.87], "volume_change_per_unit_strain": 0.56, "lowest_form": {"mean_distance_from_Hf_to_its_4_nearest_Ga_Å": [2.757, 2.76, 2.764]}, "saddle": {"direction": ["[1 1 0]", null, "[1 -1 0]"], "mean_distance_from_Hf_to_its_3_nearest_Ga_Å": [2.73, 2.737, 2.739]}, "barrier_eV": [1.539, 1.505, 1.464]}}, "run_times": ["r²SCAN relaxation and search for lower states of the perfect supercell, in the DFT code (256 atoms): 336 s on 32 vCPUs (Intel Xeon).", "r²SCAN relaxation and search for lower states, in the DFT code (257 atoms): 1,359 s on 32 vCPUs (AMD EPYC 9755).", "r²SCAN relaxations and searches for lower states under strain of the perfect supercell, in the DFT code, 4 runs (256 atoms): 1,083 to 1,959 s each on 32 vCPUs (AMD EPYC 9755).", "r²SCAN relaxations and searches for lower states under strain, in the DFT code (257 atoms): 8,924 s on 32 vCPUs (AMD EPYC 9755).", "r²SCAN saddle search and search for lower states, in the DFT code (257 atoms): 6,632 s on 32 vCPUs (AMD EPYC 9755).", "r²SCAN saddle searches and searches for lower states under strain, in the DFT code (257 atoms): 11,935 s on 32 vCPUs (AMD EPYC 9755).", "HSE06 relaxation and search for lower states of the perfect supercell, in the DFT code (256 atoms): 101 s on one H100.", "HSE06 relaxation and search for lower states, in the DFT code (257 atoms): 119 s on one H100.", "HSE06 saddle search and search for lower states, in the DFT code (257 atoms): 175 s on one H100.", "PBEsol relaxation and search for lower states of the perfect supercell, in the DFT code (256 atoms): 371 s on 32 vCPUs (AMD EPYC 9755).", "PBEsol relaxation and search for lower states, in the DFT code (257 atoms): 969 s on 32 vCPUs (AMD EPYC 9755).", "PBEsol saddle search and search for lower states, in the DFT code (257 atoms): 1,165 s on 32 vCPUs (AMD EPYC 9755)."]}